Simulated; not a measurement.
{"formula": "Hf5TiC6", "space_group": "C2/m", "property": "optical response and colour of a metal", "method": {"name": "r²SCAN", "program": "dft", "known_error": "In our tests on 21 metals, its reflectance near 633 nm missed the measured one by 4 percentage points in the median, but by 19 to 28 in copper, TiN and AuAl₂, and in an earlier test by 38 in VN."}, "notes": ["The spectrum is that of independent particles, without local fields or spin–orbit coupling. The free electrons' damping isn't calculated, but taken as 0.1 eV. The transitions between bands are smeared by 0.1 eV, and their lifetimes, which would smooth peaks and dips, are left out.", "A reflectance is a flat surface's at normal incidence, and the colour is that of its mirror reflection in daylight. They and ε are means over polarisations. The film is free-standing and has that mean ε, and the sunlight is AM1.5G. The sphere is far smaller than the wavelength, and a value for a range is a mean over photon energy.", "The lowest plasmon is taken as the first energy at which ε₁ rises through zero with an ε₂ under 2, or under 5 if that zero is sharp. The strongest peak of energy loss can lie far higher. Over 8 eV ε₁ often grazes zero, so the plasmon can be many eV wide, and another zero could have counted. Its energy hasn't been tested against measurement."], "values": {"unscreened_plasma_energy_of_free_electrons_eV": 3.65, "polarisation_of_plasmon_and_onset": "none, as they are those of the mean ε", "lowest_plasmon_eV": 16.54, "interband_onset_eV": null, "reflectance_percent": {"450 nm": 39, "550 nm": 43, "633 nm": 45, "650 nm": 46}, "permittivity_at_633_nm": {"ε1": 3.8, "ε2": 15}, "interband_ε2": {"0.5 eV": 26, "0.75 eV": 32, "1 eV": 25, "1.25 eV": 20, "1.5 eV": 17, "2 eV": 15, "3 eV": 11, "5 eV": 8.4}, "colour_CIELAB": {"L*": 72, "a*": 1, "b*": 5, "C*": 5}, "sunlight_absorbed_by_an_opaque_piece_percent": 51, "daylight_through_a_10_nm_film_percent": 32, "width_of_hyperbolic_range_eV": 0.0, "absorption_of_a_small_sphere_in_water_um2_per_um3": {"400 to 700 nm": 15, "700 to 1350 nm": 6.7}, "mean_interband_ε2_from_800_to_2500_nm": 25}, "structure": {"cell": {"a": 5.627, "b": 9.749, "c": 5.627, "beta": 109.45}, "sites": [["Hf", "2a", 0, 0, 0], ["Hf", "4g", 0, 0.334, 0], ["Hf", "4h", 0, 0.1667, 0.5], ["Ti", "2d", 0, 0.5, 0.5], ["C", "4i", 0.2539, 0, 0.7471], ["C", "8j", 0.2463, 0.3358, 0.7463]], "relaxed_in": "r²SCAN", "starting_structure": "a calculated one from the Alexandria database"}, "ground_state": {"method": "r²SCAN", "program": "dft", "energy_above_hull_meV_per_atom": 29, "magnetic_order": "none"}, "notes_on_the_results": {"notes": ["The mean ε₁ first rises through zero at 0.71 eV, but with an ε₂ of 35 that is too damped to count as a plasmon. The lowest zero that is sharp, or has little loss, is the plasmon at 16.54 eV.", "Up to 8 eV, the mean ε₂ of the transitions between bands has a local peak of 32 at 0.7 eV. It is already over 1 at 0.3 eV, the lowest energy that is looked at, so no onset is given. A clear window, in which it stays under 1 just above the plasmon, is looked for only where the plasmon lies under 5 eV.", "The absorption of a small sphere of it in water has no strong, clear peak between 0.5 and 5 eV, but rises to 47 μm² per μm³ by 5 eV. The sphere's plasmon needs ε₁ near −3.5 and a small ε₂.", "From 7.49 eV to 8 eV, the highest that is looked at, ε₁ is negative for one polarisation and positive for another. But to count as hyperbolic it has to be larger in size than ε₂ in both, and no such range is 0.05 eV wide. Within that stretch it comes nearest at 7.83 eV, where ε is −0.30 + 6.5i along b and 0.30 + 6.6i at 21° from c."]}, "run_times": {"this_property": ["r²SCAN single point with independent-particle optics (12 atoms, 8×8×8 k-mesh, 77 empty bands): 19 min on 16 vCPUs (AMD EPYC)."]}}